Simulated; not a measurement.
{"formula": "ZrS2", "space_group": "P6_3mc", "property": "surface energy and band edges", "of": {"face": "(0 0 0 1)", "terminations": ["S, with Zr at 1.44 Å beneath it as cut", "S, with Zr at 1.44 Å beneath it as cut"]}, "method": {"name": "r²SCAN+rVV10 on a slab, with HSE06 for the band edges that are marked so", "program": "dft", "known_error": "In our tests on ten faces, ionisation energies were on average 0.4 eV off in HSE06 and 0.8 in r²SCAN, and up to 1.1 and 1.7 too low (MgO), and seven faces' affinities 0.3 and 0.4 eV off on average, and up to 0.9 and 1.2; the surface energy is untested."}, "notes": ["Layers, chains or molecules can stay where the learned potential left them, with forces under the limit, so the outer atoms' moves are unsure.", "The cut breaks no bond between nearest neighbours.", "The slab's two sides end in the same planes, but their atoms may lie differently, so its energy and stress are their means, and any pair of numbers has one for each.", "The slab is bare and stoichiometric. A learned potential (PET-OMat) chose its cut and starting positions, from which r²SCAN+rVV10 relaxed it, with its middle held. A reconstruction may have been missed.", "The remaining notes are on the crystal's structure and ground state.", "The gap in r²SCAN+rVV10 is typically 20 to 30% too narrow, by our tests."], "structure": {"cell": {"a": 3.677, "c": 11.854}, "sites": [["Zr", "2b", "1/3", "2/3", 0], ["S", "2a", 0, 0, 0.1216], ["S", "2b", "1/3", "2/3", 0.3785]], "relaxed_in": "r²SCAN+rVV10", "starting_structure": "a calculated one from the Open Quantum Materials Database", "slab": {"atoms": 12, "thickness_A": 23.7, "surface_cell": {"a": 3.68, "b": 3.68, "gamma": 120.0}}}, "values": {"mean_surface_energy_J_per_m2": 0.15, "cleavage_energy_meV_per_A2": 18.3, "ionisation_energy_eV": [6.55, 6.64], "electron_affinity_eV": [5.27, 5.36], "ionisation_energy_hse06_eV": [6.86, 6.94], "electron_affinity_hse06_eV": [5.07, 5.16], "mean_tensile_surface_stress_averaged_over_directions_N_per_m": 0.0, "outer_atoms_move_out_from_slab_middle_A": [{"S": 0.0}, {"S": 0.0}]}, "measured": ["Measured on ZrS2 (P-3m1): ionisation energy 6.9 eV (single crystal, (001) face, photoemission threshold)."], "ground_state": {"method": "r²SCAN+rVV10", "program": "dft", "energy_above_hull_meV_per_atom": 0, "magnetic_order": "none"}, "run_times": {"this_property": ["The learned potential PET-OMat, first guess at the structure, which DFT may not use (6 atoms): 7 s on 4 vCPUs (AMD EPYC).", "The learned potential PET-OMat, screening and relaxations of candidate slabs (at most 128 atoms, 13 faces): 3.7 min on 16 vCPUs (AMD EPYC).", "r²SCAN+rVV10 single point, 5 runs: from 5 s (6 atoms, 108 k-points) to 8 s (12 atoms, 36 k-points, cell with vacuum) on 4 vCPUs (AMD EPYC), summing to 32 s.", "r²SCAN+rVV10 relaxation in a fixed cell, 2 runs (25 k-points, cell with vacuum): 8 s (6 atoms, 3 steps) and 12 s (12 atoms, 2 steps) on 4 vCPUs (AMD EPYC).", "r²SCAN+rVV10 single point with band energies, 3 runs: from 6 s (6 atoms, 72 k-points, bands at 1 k-point) to 14 s (12 atoms, 36 k-points, bands at 16 k-points, cell with vacuum) on 4 vCPUs (AMD EPYC), summing to 27 s.", "HSE06 single point with band energies (6 atoms, 192 k-points, bands at 1 k-point): 22 s on 16 vCPUs (AMD EPYC).", "HSE06 single point (6 atoms, 16 k-points, cell with vacuum): 8 s on 16 vCPUs (AMD EPYC).", "Together these used 73 vCPU-minutes."]}}